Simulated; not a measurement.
{"subject": "A step of wet etching: the Si–Si bond of Si(SiH₃)(OH)₂–SiH₃, attacked in water by water, with 1 further water molecule", "context": "The cluster is a free molecule that stands for one site of silicon, with no lattice to hold it. The etchant is met in rinses and every aqueous bath. Clusters and etchants are crossed systematically, so this needn't be a workable etch, and one step's rate isn't a film's etch rate.", "cluster_smiles": "O[Si:1](O)([SiH3])[SiH3:2]", "etchant_smiles": "[OH2:3]", "numbered_atoms": "1 is the centre, 2 leaves it, and 3 or an atom like it attacks. Protons on N, O, S and halogens are free to move, so the names are of the starting forms.", "total_charge": 0, "method": {"search": "A learned potential (OrbMol-v2), with a correction for the solvent that we fitted to DFT, searched at random for the complexes, intermediates and saddles, with protons passing directly or by way of the other molecules. It kept only paths on which the named etchant breaks the named bond, though a water may bind the centre too, and which leave the cluster's other bonds whole. So an attack by another of the molecules, on another bond or on a capping group may be faster. Most of that search ran on a quicker network that we taught to copy the potential, which then refined the lowest. All structures are closed shells, so no path by way of radicals, or of the solid's own electrons and holes, was searched.", "structures_and_vibrations": "B3LYP-D4 in PySCF, in a C-PCM continuum of water with SMD's radii (but at least 2 Å for metals), then converged the lowest candidates, followed each saddle downhill to both its ends by relaxations in short steps, and gave the vibrations, by differences of its forces. Its basis is def2-SVP on H to F, and def2-TZVP on heavier atoms without the main groups' f functions, with diffuse functions on N, chalcogens and halogens. Every structure, vibration and energy here is from DFT or beyond. ", "energies": "Final energies are single points by PySCF, in the def2-TZVPD basis with density fitting, in SMD's continuum of water at 25 °C, with SMD18's radii for Br and I and at least 2 Å for each metal. Elements past Kr have def2's scalar-relativistic core potentials, and there is no other relativity, no spin–orbit coupling and no counterpoise correction. The second continuum is C-PCM, with 1.2 times the van der Waals radii (1.32 Å for H, and at least 2.4 Å for metals) and no surface tensions. The values in a vacuum are on the same structures. There most ions with two or more negative charges don't bind their last electrons, which only the basis holds in. CCSD(T) is a composite estimate of its basis limit in a vacuum, with ωB97M-V's solvation energy added: Hartree–Fock in quadruple zeta, MP2's correlation extrapolated from triple and quadruple zeta (both by PySCF), and Psi4's DLPNO-CCSD(T) less its local MP2 in triple zeta, with its normal cut-offs, but for a tight one on pairs and looser ones on triples. The bases are jun-cc-pV(n+d)Z for H, B to F and Al to Cl, cc-pwCVnZ for the d block, and aug-cc-pwCVnZ less its highest diffuse shell for the heavier p block, with core potentials from Cu on. The d block's outer cores and the heavier p block's d shells are correlated, and other cores are frozen. On 14 small reactions of ours, the local approximation was 0.014 eV (0.6% of their mean size) from canonical CCSD(T) on average, and at most 0.04 eV (3%), and bound every complex a little too weakly.", "charges_and_bond_orders": "Charges, Wiberg's bond orders (both in intrinsic atomic orbitals) and frontier levels are ωB97M-V's in SMD. Atoms are numbered by their lines in that point's own structure, and angles are in degrees.", "free_energies": "A free energy adds to each method's energy the zero-point and thermal terms of a rigid rotor and harmonic oscillator, with Grimme's free-rotor entropy for soft modes, at 1 mol/L. Each state is the lowest arrangement that was found for it, with no symmetry number or entropy of conformers, so values are for one bond. Changes of conformer and of hydrogen bonds, the moves of protons away from an intermediate's centre or within the reactants' and products' complexes, and a metal's uptake of water are all taken to be fast.", "barriers_and_rates": "The barrier is the largest rise in free energy along the path, from the separate reactants, their complex, or any intermediate that is reached before that rise's top. B3LYP-D4, with estimated thermal terms, judges which minima off the path are so reached. But where such a minimum seemed deep enough to raise the barrier, and its way in lay within about 30 kJ/mol of that top, ωB97M-V at 25 °C settles it for all methods. Every method's barrier is along the path that is lowest by ωB97M-V, which needn't be its own lowest. Rates are Eyring's, with no tunnelling or recrossing. The continuum is that of pure water at 25 °C at every temperature, which is a rough stand-in for a hot or concentrated bath, and its own entropy is counted in the energy. Bringing molecules together costs a gas's entropy here, so a barrier from the separate reactants probably grows too fast with temperature, by roughly 15 kJ/mol in 100 K, and these rates give no reliable activation energy."}, "known_errors": "These calculations missed their check against measurements, in every method. On 31 measured rates of molecules in water, ωB97M-V's barriers are 13 kJ/mol (17%) off on average, which is over a hundredfold in rate. It orders 49 of 53 clearly different pairs of molecules' rates rightly, but its differences are about as far off as the measured ones are large. Against 19 etch rates of Si, Ge and their compounds, each taken as one site's barrier, it's 27 kJ/mol (30%) off, and orders only 16 of 21 clear pairs rightly, so it doesn't predict selectivities. Its 22 activation energies are 30 kJ/mol (51%) too low on average. No molecule tested an oxidation, fluoride's attack on Si, or any bond of Si or Ge but Si–O, and nothing tested HfO₂, ZrO₂, a low-k film or any III–V compound but AlN. For Si–Si and Si–H bonds, ωB97M-V's barriers are 4 kJ/mol (5%) off on average against five etch rates of silicon, in baths with no oxidant. In our own tests, three new searches in place of the one, with an earlier and less thorough way of following them up, moved 102 barriers by 4 kJ/mol (6%) on average, 13 of them by over 10, and by at most 26. Converging and vibrating the structures again in a triple-zeta basis on every atom moved 21 smaller cases' barriers by 1.2 kJ/mol (1.4%) on average, and by at most 4. The forces leave out the grid's response. Adding it, on a finer grid, moved 34 structures' free energies by 0.3 kJ/mol on average (0.4% of a typical barrier), and by at most 3.", "separate_reactants": {"about": "The zero of every level is the cluster alone at 1 mol/L, and the etchant together with its waters at 27.7 mol/L, which is pure water's 55.3 shared among such clusters, each in the continuum.", "cluster": {"centre": "Si2", "centre's_charge": 1.08, "centre's_neighbours": [{"atoms": "Si2–Si5", "group": "SiH₃, which leaves", "length_ang": 2.353, "bond_order": 0.93, "charge": 0.33}, {"atoms": "Si2–O1", "group": "OH", "length_ang": 1.664, "bond_order": 0.75, "charge": -0.91, "hydrogen_bonds_accepted": 0, "angle_from_the_leaving_atom": 111}, {"atoms": "Si2–O3", "group": "OH", "length_ang": 1.664, "bond_order": 0.75, "charge": -0.91, "hydrogen_bonds_accepted": 0, "angle_from_the_leaving_atom": 104}, {"atoms": "Si2–Si4", "group": "SiH₃", "length_ang": 2.353, "bond_order": 0.93, "charge": 0.33, "angle_from_the_leaving_atom": 115}], "highest_filled_eV": -9.265, "lowest_empty_eV": 0.773}, "etchant_with_its_waters": {"molecules": "2 H₂O", "highest_filled_eV": -11.431}}, "mechanism": "associative: the centre takes a new group, and the bond breaks afterwards", "lowest_path_found": [{"point": "the reactants' complex", "molecules": "Si₃H₈O₂ + 2 H₂O", "free_energy_at_25_C_kJ_per_mol": {"ωB97M-V": 12.8, "PBE0-D3(BJ)": 9.0, "r²SCAN-D4": 7.4, "LC-ωPBE-D3(BJ)": 14.8, "CCSD(T)": 14.4, "ωB97M-V in C-PCM": 11.6}, "energy_without_thermal_terms_by_ωB97M-V_kJ_per_mol": -34.8, "centre": "Si2", "centre's_charge": 1.07, "centre's_neighbours": [{"atoms": "Si2–Si5", "group": "SiH₃, which leaves", "length_ang": 2.349, "bond_order": 0.95, "charge": 0.36}, {"atoms": "Si2–O1", "group": "OH", "length_ang": 1.658, "bond_order": 0.77, "charge": -0.93, "hydrogen_bonds_accepted": 0, "angle_from_the_leaving_atom": 107}, {"atoms": "Si2–O3", "group": "OH", "length_ang": 1.661, "bond_order": 0.76, "charge": -0.93, "hydrogen_bonds_accepted": 0, "angle_from_the_leaving_atom": 107}, {"atoms": "Si2–Si4", "group": "SiH₃", "length_ang": 2.361, "bond_order": 0.91, "charge": 0.29, "angle_from_the_leaving_atom": 114}]}, {"point": "saddle 1", "what": "Between the two ends of its descents, Si2–O7 forms, H17 moves from O6 to O1 and H19 moves from O7 to O6.", "unstable_mode_per_cm": "640i", "that_mode_mostly_changes": ["O1–H17", "O6–H17"], "free_energy_at_25_C_kJ_per_mol": {"ωB97M-V": 111.6, "PBE0-D3(BJ)": 107.8, "r²SCAN-D4": 99.2, "LC-ωPBE-D3(BJ)": 113.1, "CCSD(T)": 124.0, "ωB97M-V in C-PCM": 111.6}, "energy_without_thermal_terms_by_ωB97M-V_kJ_per_mol": 67.3, "centre": "Si2", "centre's_charge": 1.11, "centre's_neighbours": [{"atoms": "Si2–Si5", "group": "SiH₃, which leaves", "length_ang": 2.358, "bond_order": 0.91, "charge": 0.3}, {"atoms": "Si2–O1", "group": "OH", "length_ang": 1.766, "bond_order": 0.57, "charge": -0.78, "hydrogen_bonds_accepted": 1, "angle_from_the_leaving_atom": 119}, {"atoms": "Si2–O3", "group": "OH", "length_ang": 1.767, "bond_order": 0.59, "charge": -0.95, "hydrogen_bonds_accepted": 0, "angle_from_the_leaving_atom": 91}, {"atoms": "Si2–Si4", "group": "SiH₃", "length_ang": 2.359, "bond_order": 0.91, "charge": 0.29, "angle_from_the_leaving_atom": 124}, {"atoms": "Si2–O7", "group": "OH", "length_ang": 1.871, "bond_order": 0.45, "charge": -0.9, "hydrogen_bonds_accepted": 1, "angle_from_the_leaving_atom": 89}], "other_changing_bonds": [{"atoms": "O1–H17", "length_ang": 1.259, "bond_order": 0.37}, {"atoms": "O6–H17", "length_ang": 1.164, "bond_order": 0.46}, {"atoms": "O6–H19", "length_ang": 1.03, "bond_order": 0.65}, {"atoms": "O7–H19", "length_ang": 1.557, "bond_order": 0.18}]}, {"point": "intermediate 1", "what": "an adduct", "molecules": "Si₃H₁₀O₃ + H₂O", "free_energy_at_25_C_kJ_per_mol": {"ωB97M-V": 97.6, "PBE0-D3(BJ)": 100.5, "r²SCAN-D4": 95.5, "LC-ωPBE-D3(BJ)": 103.1, "CCSD(T)": 106.6, "ωB97M-V in C-PCM": 102.7}, "energy_without_thermal_terms_by_ωB97M-V_kJ_per_mol": 50.1, "centre": "Si2", "centre's_charge": 1.12, "centre's_neighbours": [{"atoms": "Si2–Si5", "group": "SiH₃, which leaves", "length_ang": 2.362, "bond_order": 0.91, "charge": 0.3}, {"atoms": "Si2–O1", "group": "OH", "length_ang": 1.771, "bond_order": 0.58, "charge": -0.95, "hydrogen_bonds_accepted": 0, "angle_from_the_leaving_atom": 92}, {"atoms": "Si2–O3", "group": "OH", "length_ang": 1.763, "bond_order": 0.58, "charge": -0.95, "hydrogen_bonds_accepted": 0, "angle_from_the_leaving_atom": 91}, {"atoms": "Si2–Si4", "group": "SiH₃", "length_ang": 2.359, "bond_order": 0.91, "charge": 0.3, "angle_from_the_leaving_atom": 123}, {"atoms": "Si2–O7", "group": "OH₂", "length_ang": 1.85, "bond_order": 0.46, "charge": -0.68, "hydrogen_bonds_accepted": 0, "angle_from_the_leaving_atom": 120}]}, {"point": "saddle 2", "what": "Between the two ends of its descents, Si2–Si5 breaks and H18 moves from O7 to Si5.", "unstable_mode_per_cm": "126i", "that_mode_mostly_changes": ["Si2–Si5", "Si5–H18"], "free_energy_at_25_C_kJ_per_mol": {"ωB97M-V": 111.5, "PBE0-D3(BJ)": 110.9, "r²SCAN-D4": 106.7, "LC-ωPBE-D3(BJ)": 125.6, "CCSD(T)": 126.3, "ωB97M-V in C-PCM": 115.9}, "energy_without_thermal_terms_by_ωB97M-V_kJ_per_mol": 73.8, "centre": "Si2", "centre's_charge": 1.43, "centre's_neighbours": [{"atoms": "Si2–Si5", "group": "SiH₃, which leaves", "length_ang": 3.178, "bond_order": 0.26, "charge": -0.22}, {"atoms": "Si2–O1", "group": "OH", "length_ang": 1.65, "bond_order": 0.76, "charge": -0.9, "hydrogen_bonds_accepted": 0, "angle_from_the_leaving_atom": 81}, {"atoms": "Si2–O3", "group": "OH", "length_ang": 1.662, "bond_order": 0.72, "charge": -0.92, "hydrogen_bonds_accepted": 0, "angle_from_the_leaving_atom": 174}, {"atoms": "Si2–Si4", "group": "SiH₃", "length_ang": 2.32, "bond_order": 0.93, "charge": 0.34, "angle_from_the_leaving_atom": 77}, {"atoms": "Si2–O7", "group": "OH₂", "length_ang": 1.75, "bond_order": 0.53, "charge": -0.72, "hydrogen_bonds_accepted": 0, "angle_from_the_leaving_atom": 78}], "other_changing_bonds": [{"atoms": "Si5–H18", "length_ang": 2.645, "bond_order": 0.04}], "other_imaginary_modes_counted_as_real_per_cm": ["83i"]}, {"point": "the products' complex", "molecules": "Si₂H₆O₃ + SiH₄ + H₂O", "free_energy_at_25_C_kJ_per_mol": {"ωB97M-V": -97.5, "PBE0-D3(BJ)": -79.1, "r²SCAN-D4": -93.7, "LC-ωPBE-D3(BJ)": -85.3, "CCSD(T)": -90.2, "ωB97M-V in C-PCM": -96.5}, "energy_without_thermal_terms_by_ωB97M-V_kJ_per_mol": -134.4, "centre": "Si2", "centre's_charge": 1.57, "centre's_neighbours": [{"atoms": "Si2–Si5", "group": "SiH₄, which leaves", "length_ang": 4.149, "bond_order": 0, "charge": 0.57}, {"atoms": "Si2–O1", "group": "OH", "length_ang": 1.652, "bond_order": 0.73, "charge": -0.92, "hydrogen_bonds_accepted": 0}, {"atoms": "Si2–O3", "group": "OH", "length_ang": 1.651, "bond_order": 0.73, "charge": -0.92, "hydrogen_bonds_accepted": 0}, {"atoms": "Si2–Si4", "group": "SiH₃", "length_ang": 2.348, "bond_order": 0.89, "charge": 0.26}, {"atoms": "Si2–O7", "group": "OH", "length_ang": 1.633, "bond_order": 0.77, "charge": -0.93, "hydrogen_bonds_accepted": 0}]}], "barrier": {"at_25_C_kJ_per_mol": {"ωB97M-V": 111.6, "PBE0-D3(BJ)": 110.9, "r²SCAN-D4": 106.7, "LC-ωPBE-D3(BJ)": 125.6, "CCSD(T)": 126.3, "ωB97M-V in C-PCM": 115.9}, "range_over_the_methods_kJ_per_mol": 19.6, "that_range_as_percent_of_ωB97M-V's_barrier": 18, "by_ωB97M-V_it_runs": "from the separate reactants to saddle 1", "its_parts_by_ωB97M-V_kJ_per_mol": {"energy_in_a_vacuum": 58.6, "the_continuum": 8.7, "zero_point_energy": 2.0, "thermal_enthalpy": -5.9, "minus_T_times_entropy": 48.2}, "the_same_rise_by_the_structures'_B3LYP-D4_kJ_per_mol": 117.7}, "rates": [{"celsius": 25, "barrier_by_ωB97M-V_kJ_per_mol": 111.6, "log10_of_the_rate_per_second_in_pure_water": {"ωB97M-V": -6.8, "PBE0-D3(BJ)": -6.6, "r²SCAN-D4": -5.9, "LC-ωPBE-D3(BJ)": -9.2, "CCSD(T)": -9.3, "ωB97M-V in C-PCM": -7.5}}, {"celsius": 80, "barrier_by_ωB97M-V_kJ_per_mol": 120.6, "log10_of_the_rate_per_second_in_pure_water": {"ωB97M-V": -5.0, "PBE0-D3(BJ)": -4.7, "r²SCAN-D4": -4.1, "LC-ωPBE-D3(BJ)": -6.9, "CCSD(T)": -7.0, "ωB97M-V in C-PCM": -5.4}}, {"celsius": 160, "barrier_by_ωB97M-V_kJ_per_mol": 133.6, "log10_of_the_rate_per_second_in_pure_water": {"ωB97M-V": -3.2, "PBE0-D3(BJ)": -2.7, "r²SCAN-D4": -2.2, "LC-ωPBE-D3(BJ)": -4.5, "CCSD(T)": -4.6, "ωB97M-V in C-PCM": -3.3}}], "another_path": {"mechanism": "direct: no adduct of the new group was found to lie on the path", "points": ["the reactants' complex", {"point": "saddle 3", "what": "Between the two ends of its descents, Si2–O7 forms, Si2–Si5 breaks and H18 moves from O7 to O6.", "unstable_mode_per_cm": "128i", "that_mode_mostly_changes": ["Si2–Si5", "O6–H18", "O7–H18"], "free_energy_at_25_C_kJ_per_mol": {"ωB97M-V": 115.2, "PBE0-D3(BJ)": 117.1, "r²SCAN-D4": 111.3, "LC-ωPBE-D3(BJ)": 131.7, "CCSD(T)": 131.0, "ωB97M-V in C-PCM": 121.5}, "energy_without_thermal_terms_by_ωB97M-V_kJ_per_mol": 79.8, "centre": "Si2", "centre's_charge": 1.47, "centre's_neighbours": [{"atoms": "Si2–Si5", "group": "SiH₃, which leaves", "length_ang": 3.372, "bond_order": 0.16, "charge": -0.27}, {"atoms": "Si2–O1", "group": "OH", "length_ang": 1.639, "bond_order": 0.78, "charge": -0.9, "hydrogen_bonds_accepted": 0, "angle_from_the_leaving_atom": 88}, {"atoms": "Si2–O3", "group": "OH", "length_ang": 1.643, "bond_order": 0.77, "charge": -0.91, "hydrogen_bonds_accepted": 0, "angle_from_the_leaving_atom": 75}, {"atoms": "Si2–Si4", "group": "SiH₃", "length_ang": 2.323, "bond_order": 0.94, "charge": 0.34, "angle_from_the_leaving_atom": 74}, {"atoms": "Si2–O7", "group": "OH₂", "length_ang": 1.756, "bond_order": 0.53, "charge": -0.73, "hydrogen_bonds_accepted": 0, "angle_from_the_leaving_atom": 167}], "other_changing_bonds": [{"atoms": "O6–H18", "length_ang": 1.323, "bond_order": 0.31}, {"atoms": "O7–H18", "length_ang": 1.112, "bond_order": 0.51}], "other_imaginary_modes_counted_as_real_per_cm": ["46i"]}, {"point": "intermediate 2", "what": "an intermediate with the bond broken and a new group on the centre", "molecules": "Si₂H₆O₃ + SiH₃⁻ + H₃O⁺", "free_energy_at_25_C_kJ_per_mol": {"ωB97M-V": 101.3, "PBE0-D3(BJ)": 100.8, "r²SCAN-D4": 93.5, "LC-ωPBE-D3(BJ)": 119.6, "CCSD(T)": 115.4, "ωB97M-V in C-PCM": 113.3}, "energy_without_thermal_terms_by_ωB97M-V_kJ_per_mol": 61.5, "centre": "Si2", "centre's_charge": 1.55, "centre's_neighbours": [{"atoms": "Si2–Si5", "group": "SiH₃, which leaves", "length_ang": 4.193, "bond_order": 0, "charge": -0.23}, {"atoms": "Si2–O1", "group": "OH", "length_ang": 1.627, "bond_order": 0.79, "charge": -0.94, "hydrogen_bonds_accepted": 0, "angle_from_the_leaving_atom": 45}, {"atoms": "Si2–O3", "group": "OH", "length_ang": 1.641, "bond_order": 0.79, "charge": -0.9, "hydrogen_bonds_accepted": 0, "angle_from_the_leaving_atom": 156}, {"atoms": "Si2–Si4", "group": "SiH₃", "length_ang": 2.339, "bond_order": 0.91, "charge": 0.31, "angle_from_the_leaving_atom": 87}, {"atoms": "Si2–O7", "group": "OH", "length_ang": 1.689, "bond_order": 0.63, "charge": -0.84, "hydrogen_bonds_accepted": 1, "angle_from_the_leaving_atom": 83}], "imaginary_modes_counted_as_real_per_cm": ["12i"]}, {"point": "saddle 4", "what": "Between the two ends of its descents, H8 moves from O1 to Si5 and H18 moves from O6 to O7.", "unstable_mode_per_cm": "1094i", "that_mode_mostly_changes": ["O1–H8", "Si5–H8"], "free_energy_at_25_C_kJ_per_mol": {"ωB97M-V": 108.8, "PBE0-D3(BJ)": 103.6, "r²SCAN-D4": 89.8, "LC-ωPBE-D3(BJ)": 122.4, "CCSD(T)": 123.5, "ωB97M-V in C-PCM": 121.8}, "energy_without_thermal_terms_by_ωB97M-V_kJ_per_mol": 78.4, "centre": "Si2", "centre's_charge": 1.51, "centre's_neighbours": [{"atoms": "Si2–Si5", "group": "SiH₃, which leaves", "length_ang": 4.165, "bond_order": 0, "charge": 0.01}, {"atoms": "Si2–O1", "group": "OH", "length_ang": 1.6, "bond_order": 0.93, "charge": -1.01, "hydrogen_bonds_accepted": 0, "angle_from_the_leaving_atom": 38}, {"atoms": "Si2–O3", "group": "OH", "length_ang": 1.655, "bond_order": 0.74, "charge": -0.92, "hydrogen_bonds_accepted": 0, "angle_from_the_leaving_atom": 99}, {"atoms": "Si2–Si4", "group": "SiH₃", "length_ang": 2.34, "bond_order": 0.92, "charge": 0.32, "angle_from_the_leaving_atom": 151}, {"atoms": "Si2–O7", "group": "OH", "length_ang": 1.707, "bond_order": 0.6, "charge": -0.83, "hydrogen_bonds_accepted": 1, "angle_from_the_leaving_atom": 79}], "other_changing_bonds": [{"atoms": "O1–H8", "length_ang": 1.212, "bond_order": 0.41}, {"atoms": "Si5–H8", "length_ang": 1.861, "bond_order": 0.52}, {"atoms": "O6–H18", "length_ang": 1.086, "bond_order": 0.55}, {"atoms": "O7–H18", "length_ang": 1.371, "bond_order": 0.27}]}, "the products' complex"], "barrier_at_25_C_kJ_per_mol": {"ωB97M-V": 115.2, "PBE0-D3(BJ)": 117.1, "r²SCAN-D4": 111.3, "LC-ωPBE-D3(BJ)": 131.7, "CCSD(T)": 131.0, "ωB97M-V in C-PCM": 121.8}}, "net_reaction": {"about": "That bond's reaction with the neutral reagent, between separate molecules in the continuum with no explicit water, each at 1 mol/L but for water, which is pure. Against eight measured equilibria, ωB97M-V's net reactions are 28 kJ/mol (109%) too favourable for the four in which HF replaces a borate's OH, and 6 (47%) off on average for the rest.", "smiles": "O + O[Si](O)([SiH3])[SiH3] >> O[Si](O)(O)[SiH3] + [SiH4]", "free_energy_at_25_C_kJ_per_mol": {"ωB97M-V": -127.6, "PBE0-D3(BJ)": -106.6, "r²SCAN-D4": -122.2, "LC-ωPBE-D3(BJ)": -113.1, "CCSD(T)": -122.5, "ωB97M-V in C-PCM": -131.7}, "energy_without_thermal_terms_by_ωB97M-V_kJ_per_mol": -112.7}, "other_saddles_or_held_points": {"about": "These are the structures' own B3LYP-D4 energies, with no thermal terms, above the reactants' complex. None is on the paths above.", "list": [{"between": ["intermediate 2", "intermediate 1"], "is_a_saddle": true, "energy_kJ_per_mol": 128.8, "changing_bonds_ang": ["Si–Si 3.19", "O–H 1.10", "O–H 1.34"]}]}, "starts_in_the_search": 8653, "series": ["Si–SiH₃, with OH or SiH₃ on the centre, in which what changes is the number of SiH₃ groups on the centre", "Si(SiH₃)–SiH₃, with H or OH on the centre, in which what changes is the number of OH groups on the centre", "Si(SiH₃)–SiH₃, with OH or F on the centre, in which what changes is the number of F groups on the centre", "M(OH)₂ with two M′H₃ groups, one of which leaves, in which what changes is the elements M and M′", "Si(SiH₃)(OH)₂–SiH₃ with each etchant"], "structures_ang": {"the separate cluster": ["O -1.272 -1.494 0.429", "Si -0.250 -0.180 0.429", "O -0.117 0.490 1.946", "Si -1.259 1.321 -1.077", "Si 1.951 -0.820 -0.104", "H -1.014 -2.288 0.924", "H -0.899 0.903 2.347", "H -2.605 1.724 -0.587", "H -0.422 2.542 -1.217", "H -1.409 0.693 -2.417", "H 2.867 0.349 -0.034", "H 1.998 -1.378 -1.482", "H 2.433 -1.861 0.844"], "the reactants' complex": ["O 0.928 1.338 -0.772", "Si 0.088 0.790 0.548", "O -1.529 0.609 0.211", "Si 0.960 -1.301 1.213", "Si 0.250 2.455 2.197", "O -1.766 -1.372 -1.695", "O 0.681 -0.512 -2.748", "H 0.945 0.713 -1.544", "H -1.749 -0.103 -0.436", "H 2.423 -1.214 1.475", "H 0.300 -1.779 2.459", "H 0.741 -2.328 0.157", "H -0.481 2.038 3.424", "H 1.674 2.685 2.559", "H -0.329 3.740 1.717", "H -2.531 -1.344 -2.293", "H -1.768 -2.270 -1.326", "H 1.332 -1.228 -2.682", "H -0.171 -0.915 -2.464"], "saddle 1": ["O -1.542 -0.284 0.520", "Si 0.019 -0.459 -0.286", "O -0.531 -1.939 -1.080", "Si 1.732 -1.422 1.020", "Si 0.360 0.592 -2.369", "O -1.823 1.899 1.442", "O 0.375 1.173 0.557", "H -2.245 -0.880 0.217", "H -0.694 -2.696 -0.497", "H 1.983 -2.875 0.782", "H 1.435 -1.271 2.476", "H 3.029 -0.721 0.787", "H 0.469 -0.313 -3.549", "H 1.591 1.436 -2.354", "H -0.772 1.528 -2.649", "H -1.890 1.907 2.413", "H -1.884 0.802 1.057", "H 1.212 1.592 0.313", "H -0.823 1.931 1.200"], "intermediate 1": ["O -0.563 -1.594 -1.329", "Si 0.176 -0.469 -0.179", "O 0.764 0.829 0.859", "Si -0.467 -1.814 1.650", "Si 2.294 -0.650 -1.209", "O -1.631 3.046 0.194", "O -1.050 0.761 -0.814", "H -0.392 -1.418 -2.268", "H 0.142 1.167 1.523", "H -1.316 -2.998 1.334", "H 0.746 -2.332 2.350", "H -1.205 -1.003 2.665", "H 2.164 -0.687 -2.697", "H 3.278 0.421 -0.883", "H 2.932 -1.946 -0.827", "H -1.980 2.966 1.097", "H -0.842 3.605 0.281", "H -1.259 1.671 -0.389", "H -1.792 0.443 -1.356"], "saddle 2": ["O 2.205 -0.494 0.194", "Si 0.831 0.332 -0.193", "O 1.345 1.911 -0.146", "Si -0.193 0.119 -2.264", "Si -0.386 -2.603 -0.106", "O -1.284 2.448 2.073", "O -0.246 0.411 1.184", "H 2.128 -1.461 0.226", "H 1.874 2.209 0.611", "H -1.661 0.027 -2.065", "H 0.301 -1.106 -2.938", "H 0.080 1.279 -3.167", "H 0.850 -3.479 -0.255", "H -1.034 -3.322 1.067", "H -1.225 -3.172 -1.233", "H -1.354 3.133 1.385", "H -0.704 1.325 1.570", "H -0.799 -0.393 1.286", "H -0.727 2.837 2.770"], "the products' complex": ["O 1.209 -1.884 -1.463", "Si 0.495 -1.566 -0.009", "O 0.439 -3.017 0.778", "Si 1.703 0.022 1.228", "Si -0.690 1.929 -1.904", "O -2.305 0.448 1.523", "O -1.049 -1.106 -0.276", "H 1.315 -1.151 -2.090", "H 1.273 -3.455 1.008", "H 0.939 0.441 2.433", "H 2.998 -0.560 1.675", "H 1.992 1.229 0.411", "H -0.505 3.240 -2.577", "H -0.732 2.138 -0.437", "H -1.960 1.319 -2.364", "H -2.156 0.163 2.439", "H -1.895 1.326 1.471", "H -1.520 -0.557 0.406", "H 0.448 1.044 -2.251"], "saddle 3": ["O 0.234 1.971 -0.249", "Si 0.232 0.331 -0.239", "O -1.193 -0.408 -0.586", "Si 1.661 -0.465 1.410", "Si -1.524 0.490 2.635", "O -0.098 -1.117 -3.704", "O 0.977 -0.109 -1.767", "H -0.331 2.455 -0.872", "H -1.724 -0.399 0.246", "H 3.050 -0.601 0.877", "H 1.196 -1.808 1.832", "H 1.700 0.457 2.569", "H -1.156 -0.307 3.881", "H -3.009 0.668 2.943", "H -1.056 1.857 3.117", "H -0.394 -2.021 -3.500", "H -0.902 -0.628 -3.954", "H 0.467 -0.567 -2.642", "H 1.869 0.201 -1.998"], "intermediate 2": ["O 0.817 -1.514 -0.197", "Si 1.365 -0.129 -0.851", "O 2.550 -0.443 -1.941", "Si 2.217 1.420 0.681", "Si -1.491 -1.081 2.066", "O -2.383 0.140 -1.108", "O 0.031 0.523 -1.657", "H 0.133 -1.447 0.561", "H 2.404 -1.093 -2.647", "H 1.150 1.787 1.647", "H 3.361 0.831 1.424", "H 2.677 2.648 -0.018", "H -2.404 -2.116 2.709", "H -2.638 -0.323 1.352", "H -1.411 -0.113 3.236", "H -2.434 -0.084 -0.129", "H -2.718 -0.635 -1.600", "H -1.370 0.286 -1.358", "H 0.144 1.342 -2.170"], "saddle 4": ["O 0.731 -0.976 0.591", "Si 0.669 0.567 1.008", "O 1.983 1.485 0.594", "Si 0.361 0.918 3.301", "Si 0.574 -1.928 -2.325", "O -2.164 0.100 -1.420", "O -0.657 1.226 0.158", "H 0.711 -1.357 -0.560", "H 2.326 1.439 -0.312", "H 0.216 2.365 3.615", "H -0.867 0.216 3.760", "H 1.518 0.387 4.070", "H 1.564 -1.444 -3.357", "H -0.715 -1.419 -2.975", "H 0.454 -3.391 -2.677", "H -1.611 -0.511 -1.977", "H -2.805 -0.455 -0.937", "H -1.509 0.590 -0.706", "H -0.780 2.190 0.149"]}, "run_times": ["search by a learned potential (OrbMol-v2) plus a model of solvation, 3 runs (11 to 19 atoms): 25 to 1,107 s each on 16 vCPUs (AMD EPYC).", "convergence of saddles, with the descents to their ends, by B3LYP-D4 in C-PCM water, in PySCF, 6 runs (19 atoms): 335 to 895 s each on 8 vCPUs (AMD EPYC, Intel Xeon).", "relaxation of the lowest candidates by B3LYP-D4 in C-PCM water, in PySCF, 4 runs (19 atoms): 166 to 385 s each on 8 vCPUs (AMD EPYC, Intel Xeon).", "vibrations by B3LYP-D4 in C-PCM water, in PySCF, 8 runs (19 atoms): 221 to 278 s each on 16 vCPUs (AMD EPYC, Intel Xeon).", "def2-TZVPD single points in PySCF, in four functionals in SMD water, and in ωB97M-V also in C-PCM and a vacuum, 14 runs (3 to 19 atoms): 18 to 389 s each on 4 vCPUs (AMD EPYC, Intel Xeon).", "relaxation of the lowest candidates by B3LYP-D4 in C-PCM water, in PySCF, 5 runs (3 to 13 atoms): 15 to 99 s each on 4 vCPUs (AMD EPYC).", "vibrations by B3LYP-D4 in C-PCM water, in PySCF, 5 runs (3 to 13 atoms): 7 to 368 s each on 4 vCPUs (AMD EPYC).", "search by a learned potential (OrbMol-v2) plus a model of solvation, 3 runs (3 to 6 atoms): 10 to 25 s each on 4 vCPUs (AMD EPYC)."]}